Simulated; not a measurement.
{"formula": "CaCeBr6", "space_group": "C2/m", "property": "relaxed structure and formation energy", "method": {"name": "r²SCAN+rVV10", "program": "dft", "known_error": "On layered crystals in our tests, it missed measured formation enthalpies by 0.08 eV per atom and volumes by 1.9% on average. Its competing phases and elements may have used any of our builds. Put on one zero, their energies agreed within 0.13 meV per atom in nine of ten, but about one magnetic run in fifty ended in another state."}, "notes": ["The hull is built from a list of measured and predicted phases of these elements, in the same method. Most of those were relaxed by a learned potential and then loosely by DFT, which in a few left the potential's cell as it was.", "A label such as Br1 counts that element's sites, in the structure's order.", "The formation energy is relative to fcc Ca, fcc Ce and solid Br₂.", "Our list of phases has no other structure of this formula, so none was compared.", "r²SCAN leaves the 4f electron of trivalent Ce at the Fermi level, which can make an insulator a metal. A partly filled 4f shell has several states in r²SCAN, and a calculation can end in one that is up to 0.1 eV per atom above the lowest.", "The gap of a halide in r²SCAN+rVV10 is typically 25 to 35% too narrow, by our tests."], "caution": "Some of these results are doubtful; see the notes after them.", "values": {"formation_energy_eV_per_atom": -1.926, "energy_above_hull_meV_per_atom": 32, "cohesive_energy_eV_per_atom": 3.86, "band_gap_eV": 1.24, "gap_is_direct": true, "least_direct_gap_eV": 1.24, "density_g_per_cm3": 4.0, "volume_Å3_per_atom": 34.21, "magnetic_order": "none", "dimensions_of_bonding": 2, "is_polar": false, "nearest_neighbours_Å": {"Ce–Br": 2.77, "Ca–Br": 2.88}, "neighbours": {"Ca": "6 Br at 2.88 Å [CaBr₆ octahedron, angles 84 to 96°]", "Ce": "6 Br (2 at 2.77 and 4 at 2.79 Å) [CeBr₆ octahedron]", "Br1": "1 Ce at 2.77 Å and 1 Ca at 2.88 Å", "Br2": "1 Ce at 2.79 Å and 1 Ca at 2.88 Å"}, "lowest_mixture_of_other_formulas": [{"formula": "CeBr4", "space_group": "I4_1/a", "share_of_atoms": 0.625, "formation_energy_eV_per_atom": -1.754, "structure_is_by_analogy": true}, {"formula": "CaBr2", "space_group": "R-3m", "share_of_atoms": 0.375, "formation_energy_eV_per_atom": -2.298, "structure_is_from": "Alexandria"}], "energy_above_that_mixture_meV_per_atom": 32}, "structure": {"cell": {"a": 7.032, "b": 11.627, "c": 7.006, "beta": 107.16}, "sites": [["Ca", "2a", 0, 0, 0], ["Ce", "2d", 0, 0.5, 0.5], ["Br", "4i", 0.2488, 0, 0.7386], ["Br", "8j", 0.2384, 0.3345, 0.7473]], "relaxed_in": "r²SCAN+rVV10", "before_relaxation": {"source": "a calculated one from the Alexandria database", "space_group": "C2/m", "cell": {"a": 7.115, "b": 13.038, "c": 7.12, "beta": 106.85}, "sites": [["Ca", "2a", 0, 0, 0], ["Ce", "2d", 0, 0.5, 0.5], ["Br", "4i", 0.2534, 0, 0.7402], ["Br", "8j", 0.2402, 0.3523, 0.7439]]}}, "notes_on_the_results": {"notes": ["DFT reaches this structure both by itself and after a learned potential has taken the relaxation's first steps. No distortion of lower symmetry was looked for, except any that an order of spins or orbitals brings, so the crystal may be unstable against one.", "Through its 6 Br, Ca shares edges with 2 Ce, and corners with 2 Ce. Through its 6 Br, Ce shares edges with 2 Ca, and corners with 2 Ca.", "The strongest bonds, judged by their lengths, form layers, and the shortest contact between those is Br–Br at 3.89 Å.", "The CaBr₂ in the mixture lies 7 meV per atom below a measured form, which is in space group Pnnm (COD 4031227).", "No moments survive from a start with parallel spins.", "The band gap is direct, at a point near k = (0.6, 0, −0.61). The conduction bands are as low at the zone-boundary point k = (0, 1, 0.5), to within 0.01 eV. Here k is in the reciprocal axes of the conventional cell.", "Its Ce comes out tetravalent, with no moment, which is doubtful in a compound without N, O, F or Cl: in our tests Ce was trivalent in all 30 such compounds that had a gap and a measured structure, though most of their formulas ask for that. So the real crystal, if it exists, may have moments on Ce, and then a narrower gap or none, whatever the method's usual error."]}, "run_times": {"relaxation_and_ground_state": ["The learned potential PET-MAD, first guess at the structure, which DFT may not use (8 atoms): 13 s on 4 vCPUs (Intel Xeon).", "r²SCAN+rVV10 single point, 2 runs (8 atoms, spin-polarised): 14 s (30 k-points) and 16 s (36 k-points) on 4 vCPUs (Intel Xeon).", "r²SCAN+rVV10 relaxation, 3 runs (8 atoms): from 9 s (3×3×3 k-mesh, 2 steps) to 17 s (30 k-points, 6 steps) on 4 vCPUs (Intel Xeon), summing to 41 s.", "r²SCAN+rVV10 relaxation (8 atoms, 160 k-points, 2 steps): 14 s on 16 vCPUs (Intel Xeon).", "r²SCAN+rVV10 single point with band energies (8 atoms, 32 k-points, bands at 80 k-points): 5 s on 16 vCPUs (AMD EPYC).", "r²SCAN+rVV10 single point with band energies, 2 runs (8 atoms, 32 k-points): 26 s (bands at 34 k-points) and 29 s (bands at 33 k-points) on 4 vCPUs (Intel Xeon).", "Together these used 14 vCPU-minutes."]}}